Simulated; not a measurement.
{"formula": "Y5Co2Si", "space_group": "I4/mcm", "property": "magnetic moments under pressure", "method": {"name": "r²SCAN, from cells of slightly less and more volume with the shape and atoms relaxed, at 0 K", "program": "dft", "known_error": "In our tests of r²SCAN on three strongly magnetic metals, the net moment's fall with pressure was within 12% of the measured one in two of them, but three times too small in YFe₂, and in 29 crystals whose d ln m/d ln V was 1 or more, another meta-GGA found no magnetic order in half, and typically differed by a factor of two in the rest."}, "notes": ["The remaining notes are on the crystal's structure and ground state.", "r²SCAN puts the magnetic metals Cr, Fe and Co too low in energy beside many of their compounds, so one that has been made can seem unstable, most of all where that element is among its competing phases.", "r²SCAN can give a metal moments that are too large, or that the real one lacks, and can choose the wrong order."], "values": {"log_moment_slope_with_log_volume": 1.83, "hydrostatic_bulk_modulus_GPa": 62.5}, "structure": {"cell": {"a": 7.419, "c": 13.709}, "sites": [["Y", "4c", 0, 0, 0], ["Y", "16l", 0.1701, 0.6701, 0.1419], ["Co", "8h", 0.393, 0.893, 0], ["Si", "4a", 0, 0, 0.25]], "relaxed_in": "r²SCAN", "starting_structure": "a calculated one from the Alexandria database"}, "ground_state": {"method": "r²SCAN", "program": "dft", "energy_above_hull_meV_per_atom": 52, "magnetic_order": "antiferromagnetic"}, "notes_on_the_results": {"notes": ["With 2% less and more volume (steps of 0.02 in ln V), and the shape and atoms relaxed, in the same magnetic order, the pressure changes by +1.29 and −1.21 GPa, which is a bulk modulus of 62.5 GPa. Each 1% of volume changes a by 0.23% and c by 0.54%.", "The integral of the spin density's size, which is 0.67 μB per atom, changes by −3.81% when squeezed and by +3.51% when stretched, so d ln m/d ln V is 1.83."]}, "run_times": {"this_property": ["r²SCAN relaxation in a fixed cell, 8 runs (32 atoms, 128 k-points, spin-polarised): from 2.8 min to 9.1 min (both of those: 4 steps) on 16 vCPUs, summing to 46 min."]}}